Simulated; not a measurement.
{"step": "CH3C(O)NCH* → CH3C(O)NC* + H*", "face": "Cu(111)", "about": "Part of a network of reactions for the thermal atomic layer deposition of Cu on itself. The slab was cut from the crystal at rev-vdW-DF2's lattice (a = 3.608 Å), and is 6.2 Å thick, with its lowest 50% of atoms held. In rev-vdW-DF2's tests of this slab with Cl, CO and an adatom, a finer k-mesh than the energies' moved an energy of adsorption by up to 0.02 eV (1.4%), a wider cell (where the site was the same) by 0.03 eV (2.2%), and more held layers by 0.04 eV (3.0%), where the percentages are of those energies' mean size.", "method": "Plane-wave PAW DFT in our DFT code. rev-vdW-DF2 made the structures and vibrations, from starts that learned potentials proposed, and r²SCAN+rVV10, optB88-vdW and RPBE are single points on those structures. optB88-vdW is close kin to rev-vdW-DF2, so their agreement shows little, and RPBE has no dispersion, so it binds large fragments too weakly. A star marks what is adsorbed. Each fragment is alone in its cell on a clean face, where a film that grows is crowded and rough. Energies are electronic, with no zero-point energy unless they say so. The slab is Cu64, with its lowest 32 atoms held, in a cell of 0.90 nm² by 25 Å, with a dipole correction. Its k-mesh is 2×2 shifted for structures and 4×4 shifted for energies, which are extrapolated from a Gaussian smearing of 0.2 eV. Each energy had a search for lower electronic states. rev-vdW-DF2's also tested for a magnet, and the other methods have spin only where it found one. Wavenumbers are with the slab held still, so by the reduced mass the stretch of a bond to one of its atoms is too low, by up to about half where that atom is much the lighter. Reactants and products are each at their lowest found, and apart, from runs that aren't among those timed here. Atoms count as bonded within 1.22 times the sum of their covalent radii plus 0.1 Å, and hollows of different stacking aren't told apart.", "search": "The learned potential PET-MAD began 18 scans and 40 guesses with the bonds half made, and refined the lowest, which it also tried at 24 other places. Another learned potential climbed from 32 copies of the lowest tops. DFT tried 3 of the lowest paths, and a lower one may exist. Moves between sites and conformers are taken to be faster than the step. One calculator jumped between all these structures, which is the likely cause of any warning on its trajectory's energy.", "known_errors": ["Against 15 barriers of small molecules on Ru, Rh, Ir and NiAl, derived from measurements (three are those of functionals that match molecular beams, one of them RPBE), the mean absolute error was 0.41 eV (46% of the mean size) in rev-vdW-DF2, 0.50 (55%) in r²SCAN+rVV10, 0.35 (39%) in optB88-vdW and 0.16 (18%) in RPBE. On average rev-vdW-DF2 put the 7 from the gas 0.56 eV (77%) too low, the 5 splittings on the surface 0.29 eV (31%) too low and the 3 recombinations 0.28 eV (22%) too high. In rev-vdW-DF2, 29 differences between them of over 0.2 eV (0.87 on average) were 58% off, and 86% had the right sign. So rev-vdW-DF2 missed our pass mark (0.2 eV and 25%, with differences under 50% off and 85% right in sign). RPBE met it. Trends between faces are barely tested. No measured case had a halogen, a precursor or a large ligand, or was on Mo or a silicide.", "A random 162 steps were searched again on PET-MAD alone, about three times as hard and from another seed. In rev-vdW-DF2 its top was over 0.1 eV lower (about 14% of a typical barrier) in 24, and that much higher in 11. Only 10 of the lower ones were converged saddles that lead to the products, and those were at most 0.5 eV lower.", "As a test of the program alone, VASP made r²SCAN+rVV10 single points on the same structures for 1099 steps of smaller fragments without spin. Its barriers differed from our DFT code's by a mean 0.004 eV (0.6% of their mean size), and by at most 0.03."], "outcome": "The top is a saddle that was converged on DFT's forces, with a negative curvature along its mode. DFT relaxations from its two sides gave the structures before and after it. Those could stop at 0.05 eV/Å, so either may be a shelf and no true minimum.", "top_above_the_reactants_eV": {"rev-vdW-DF2": 0.82, "r²SCAN+rVV10": 0.87, "optB88-vdW": 0.86, "RPBE": 0.65, "range": "0.22 eV, 27% of their mean size (0.05 eV without RPBE)"}, "reaction_energy_eV": {"rev-vdW-DF2": 0.05, "r²SCAN+rVV10": 0.04, "optB88-vdW": 0.07, "RPBE": -0.13, "range": "0.20 eV, of values near zero (0.03 eV without RPBE)", "signs": "differ, but only by RPBE's"}, "rates": {"about": "By transition-state theory, at kT/h over the highest in free energy of the top and the two sides, with no tunnelling, diffusion or count of equivalent paths. Where two fragments meet, a constant is per site, and is to be multiplied by both coverages. The adsorbate's atoms vibrate harmonically on a rigid slab, with imaginary modes and those under 50 cm⁻¹ raised to that, which understates the entropy of what is loosely bound.", "°C": [200, 300, 400], "forward": {"rev-vdW-DF2_zero_point_change_to_the_top_eV": -0.2, "rev-vdW-DF2_prefactor_over_the_top_at_300_°C_per_s": "5.5e+13", "log10_rate_constant_per_s": {"rev-vdW-DF2": [7.0, 8.3, 9.2], "r²SCAN+rVV10": [6.4, 7.8, 8.8], "optB88-vdW": [6.5, 7.9, 8.9], "RPBE": [8.8, 9.7, 10.4], "range": [2.4, 1.9, 1.6], "range_without_RPBE": [0.6, 0.5, 0.4]}}, "backward": {"rev-vdW-DF2_zero_point_change_to_the_top_eV": -0.07, "rev-vdW-DF2_prefactor_over_the_top_at_300_°C_per_s": "1.6e+13", "log10_rate_constant_per_s": {"rev-vdW-DF2": [5.6, 7.0, 8.0], "r²SCAN+rVV10": [5.0, 6.5, 7.6], "optB88-vdW": [5.4, 6.8, 7.8], "RPBE": [5.5, 6.9, 7.9], "range": [0.6, 0.5, 0.4], "range_without_RPBE": [0.6, 0.5, 0.4]}}}, "in_rev-vdW-DF2": {"apart": {"CH3C(O)NCH*": "C to 2 Cu; N to 2 Cu; O to 1 Cu", "CH3C(O)NC*": "C to 3 Cu; O to 1 Cu", "H*": "H to 3 Cu"}, "along_the_path": {"before": {"eV_against_the_top_on_the_structures_mesh": -0.58, "parting_C1–H2_Å": 1.1, "bonded": "C to 1 Cu; O to 1 Cu"}, "top": {"eV_against_the_top_on_the_structures_mesh": 0.0, "parting_C1–H2_Å": 1.57, "bonded": "C to 3 Cu; H to 1 Cu; O to 1 Cu"}, "after": {"eV_against_the_top_on_the_structures_mesh": -0.7, "parting_C1–H2_Å": 2.91, "bonded": "C to 3 Cu; H to 3 Cu; O to 1 Cu"}}, "at_the_top": {"bonds_to_the_slab_Å": {"C1–Cu(s)": [1.98, 2.04, 2.05], "H2–Cu(s)": [1.68], "O9–Cu(s)": [2.04]}, "own_bonds_Å": {"C1–N3": 1.28, "N3–C4": 1.36, "C4–C5": 1.5, "C5–H6": 1.1, "C5–H7": 1.09, "C5–H8": 1.1, "C4–O9": 1.26}, "bader_charge_e": -0.73, "bader_charges_e": {"C1": 0.26, "H2": -0.08, "N3": -1.21, "C4": 1.29, "C5": 0.03, "H6": 0.04, "H7": 0.03, "H8": 0.04, "O9": -1.13}, "work_function_eV": {"clean": 5.02, "with_it": 4.41}, "d_band_centre_of_the_bonded_atoms_when_clean_eV": -2.44, "largest_move_of_a_slab_atom_Å": 0.17, "wavenumbers_cm-1": "844i 38 50 96 97 167 171 249 285 342 452 488 561 614 847 993 1009 1230 1276 1344 1402 1424 1427 1508 2950 3019 3065", "structure_Å": "C1 0.00 0.00 1.35; H2 0.33 1.53 1.15; N3 -0.41 -0.16 2.56; C4 -1.45 -0.93 2.97; C5 -1.57 -1.17 4.45; H6 -1.89 -2.20 4.63; H7 -0.62 -0.96 4.96; H8 -2.34 -0.50 4.85; O9 -2.32 -1.41 2.20; Cu(s) 1.45 0.78 0.14; Cu(s) -1.25 0.85 -0.03; Cu(s) 0.15 -1.42 -0.01; Cu(s) -2.43 -1.42 0.17"}}, "run_times": ["a search for a fragment's poses with the learned potential PET-MAD (73 atoms): 891 s on 16 vCPUs (Intel Xeon).", "a search for a step's saddles with the learned potential PET-MAD (73 atoms): 592 s on 16 vCPUs (AMD EPYC).", "rev-vdW-DF2 search for a saddle and its ends in our DFT code, with the learned potential PET-MAD choosing the steps (73 atoms): 1,011 s on 16 vCPUs (Intel Xeon).", "rev-vdW-DF2 relaxation of a slab in our DFT code (64 atoms): 33 s on 16 vCPUs (AMD EPYC).", "rev-vdW-DF2 single point on a slab in our DFT code, with a search for lower electronic states, 3 runs (64 to 73 atoms): 22 to 442 s each on 16 vCPUs (AMD EPYC).", "r²SCAN+rVV10 single point on a slab in our DFT code, with a search for lower electronic states, 2 runs (64 to 73 atoms): 210 to 261 s each on 16 vCPUs (AMD EPYC).", "optB88-vdW single point on a slab in our DFT code, with a search for lower electronic states, 2 runs (64 to 73 atoms): 73 to 90 s each on 16 vCPUs (AMD EPYC, Intel Xeon).", "RPBE single point on a slab in our DFT code, with a search for lower electronic states, 2 runs (64 to 73 atoms): 50 to 104 s each on 16 vCPUs (AMD EPYC).", "searches for saddles and their ends with a learned potential, and not DFT (73 atoms): 27 s on one shared H100.", "rev-vdW-DF2 force constants of an adsorbate by finite differences in our DFT code, 2 runs (73 atoms): 385 to 450 s each on 16 vCPUs (AMD EPYC)."]}